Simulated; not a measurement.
{"formula": "CuGa2AsS2", "space_group": "I-4m2", "property": "effective masses", "method": {"name": "r²SCAN without spin–orbit coupling or phonons, as the bare bands' conductivity masses, averaged over each edge's carriers at 300 K", "program": "The DFT code and BoltzTraP2 26.3.1"}, "notes": ["A carrier's mass is the harmonic mean over directions.", "The distance to the next band is the least at one k-point, among the states within 0.1 eV of the edge.", "A density-of-states mass gives the effective density of states at 300 K, and can lie under the conductivity mass where a band isn't parabolic.", "Spin–orbit coupling splits a degenerate valence top, and can make the holes' density-of-states mass lighter.", "The remaining notes are on the crystal's structure and ground state.", "r²SCAN puts Cu's and Ag's filled d levels too high, so such a compound's gap is typically 0.6 to 1.1 eV too narrow, and can close."], "caution": "Some of these results are doubtful; see the notes after them.", "structure": {"cell": {"a": 3.841, "c": 16.24}, "sites": [["Cu", "2a", 0, 0, 0], ["Ga", "4e", 0, 0, 0.3393], ["As", "2c", 0, 0.5, 0.25], ["S", "4f", 0, 0.5, 0.5782]], "relaxed_in": "r²SCAN", "starting_structure": "a calculated one, made by putting other elements into a structure from the Materials Project or the Crystallography Open Database and relaxing it with the learned potential PET-OMat"}, "values": {"electron_mass_mₑ": 0.13, "electron_masses_by_direction_mₑ": {"in the ab plane": 0.12, "along c": 0.16}, "electron_density_of_states_mass_mₑ": 0.12, "effective_density_of_conduction_states_at_300_K_per_cm3": 1e+18, "conduction_bottom_at": "Γ", "distance_to_the_next_conduction_band_eV": 1.75, "hole_mass_mₑ": 0.67, "hole_masses_by_direction_mₑ": {"in the ab plane": 0.6, "along c": 0.87}, "hole_density_of_states_mass_mₑ": 1.5, "effective_density_of_valence_states_at_300_K_per_cm3": 4.4e+19, "valence_top_at": "Γ", "distance_to_the_next_valence_band_eV": 0.0}, "ground_state": {"method": "r²SCAN", "program": "dft", "energy_above_hull_meV_per_atom": 39, "magnetic_order": "none"}, "notes_on_the_results": {"notes": ["Two bands meet at the valence top.", "The gap of these bands, 0.40 eV, is well under HSE06's with spin–orbit coupling, 1.17, so a light band's mass is probably too light."], "on_the_method": {"known_error": "These bands' gap is far from HSE06's, which our tests don't cover, and a light band's mass can then be off by a factor of two or more."}}, "run_times": {"this_property": ["r²SCAN single point with band energies, 4 runs (6 atoms, 243 k-points): from 12 s (bands at 60 k-points) to 16 s (bands at 253 k-points) on 4 vCPUs (AMD EPYC), summing to 58 s.", "r²SCAN single point with band energies, 2 runs (6 atoms, 243 k-points, bands at 320 k-points): 8 s each on 16 vCPUs (AMD EPYC).", "BoltzTraP2, band interpolation and Boltzmann transport (6 atoms, 4 bands, 652 irreducible k-points): 43 s on 4 vCPUs (AMD EPYC).", "Together these used 11 vCPU-minutes."]}}